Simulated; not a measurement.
{"formula": "NiUO4", "space_group": "Imma", "property": "band gap", "method": {"name": "HSE06, without phonons or spin–orbit coupling, but for the values that name the coupling", "program": "dft", "known_error": "In our tests on 44 magnetic insulators of 3d metals, HSE06 missed the measured gap, mostly an edge of absorption, by 0.7 eV on average, and was usually too wide."}, "notes": ["Whether the gap is direct is judged in the zone of the magnetic cell, which is twice as large as the crystal's primitive cell and folds its bands.", "Excitations within a partly filled d shell can absorb light far below this gap.", "That is with the moments along c, and is only an estimate, since a magnet's band edges may be other states in the two methods.", "The remaining notes are on the crystal's structure and ground state.", "r²SCAN+U can choose the wrong magnetic order, or give one to a crystal that really has none."], "structure": {"cell": {"a": 6.489, "b": 6.899, "c": 6.498}, "sites": [["Ni", "4a", 0, 0, 0], ["U", "4e", 0, 0.25, 0.4663], ["O", "8h", 0, 0.0245, 0.6951], ["O", "8i", 0.1975, 0.25, 0.0308]], "relaxed_in": "r²SCAN+U (U = 2.4 eV on Ni and 1 eV on uranium)", "starting_structure": "a calculated one from the Open Quantum Materials Database"}, "values": {"band_gap_eV": 3.27, "gap_type": "direct", "least_direct_gap_eV": 3.27, "band_gap_with_spin_orbit_eV": 3.0, "sizes_of_the_largest_moments_within_atomic_spheres_μB": {"Ni": 1.71}}, "ground_state": {"method": "r²SCAN+U", "program": "dft", "energy_above_hull_meV_per_atom": 10, "band_gap_eV": 2.03, "band_gap_with_spin_orbit_eV": 1.76, "magnetic_order": "antiferromagnetic"}, "notes_on_the_results": {"notes": ["The gap with spin–orbit coupling is HSE06's, less the 0.27 eV that the coupling takes from the gap in r²SCAN+U on this structure."]}, "run_times": {"this_property": ["HSE06 single point with band energies (24 atoms, 30 k-points, bands at 4 k-points, spin-polarised): 6.9 min on 16 vCPUs (AMD EPYC)."]}}